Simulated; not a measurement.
{"formula": "Ba3La2(CO3)5F2", "space_group": "C2/m", "property": "electric field gradients and quadrupole couplings", "method": {"name": "r²SCAN", "program": "dft", "known_error": "In our tests on 74 crystals, 83 quadrupole couplings of various elements lay typically 10% from the measured ones, and within 25% four times in five, though small ones can be far off."}, "notes": ["The gradients are for atoms at rest. Vzz is the tensor's principal value of largest size. A coupling is the size of eQVzz/h, for the isotope's tabulated quadrupole moment Q (Stone, IAEA, INDC(NDS)-0833, 2021). A site's number counts its element's sites in the structure's order.", "The remaining notes are on the crystal's structure and ground state.", "The gap in r²SCAN is typically 20 to 30% too narrow, by our tests."], "caution": "Some of these results are doubtful; see the notes after them.", "values": {"sites": {"Ba1": {"Vzz_1e21_V_per_m2": 6.81, "asymmetry": 0.04, "isotope": "137Ba", "quadrupole_coupling_size_MHz": 38.8, "highest_NQR_line_MHz": 19.4}, "Ba2": {"Vzz_1e21_V_per_m2": -6.12, "asymmetry": 0.03, "isotope": "137Ba", "quadrupole_coupling_size_MHz": 34.9, "highest_NQR_line_MHz": 17.5}, "Ba3": {"Vzz_1e21_V_per_m2": -6.91, "asymmetry": 0.96, "isotope": "137Ba", "quadrupole_coupling_size_MHz": 39.4, "highest_NQR_line_MHz": 22.5}, "Ba4": {"Vzz_1e21_V_per_m2": 7.21, "asymmetry": 0.7, "isotope": "137Ba", "quadrupole_coupling_size_MHz": 41.2, "highest_NQR_line_MHz": 22.2}, "La1": {"Vzz_1e21_V_per_m2": -7.94, "asymmetry": 0.07, "Vzz_axis": "towards a neighbouring F", "isotope": "139La", "quadrupole_coupling_size_MHz": 39.5, "highest_NQR_line_MHz": 8.47}, "La2": {"Vzz_1e21_V_per_m2": -9.26, "asymmetry": 0.26, "Vzz_axis": "towards a neighbouring F", "isotope": "139La", "quadrupole_coupling_size_MHz": 46.1, "highest_NQR_line_MHz": 9.82}, "C1": {"Vzz_1e21_V_per_m2": 3.05, "asymmetry": 0.06}, "C2": {"Vzz_1e21_V_per_m2": 3.07, "asymmetry": 0.1}, "C3": {"Vzz_1e21_V_per_m2": 3.04, "asymmetry": 0.02}, "C4": {"Vzz_1e21_V_per_m2": 3.08, "asymmetry": 0.07}, "C5": {"Vzz_1e21_V_per_m2": 3.12, "asymmetry": 0.04}, "O1": {"Vzz_1e21_V_per_m2": 10.7, "asymmetry": 0.74, "isotope": "17O", "quadrupole_coupling_size_MHz": 6.64, "highest_NQR_line_MHz": 1.83}, "O2": {"Vzz_1e21_V_per_m2": 11.7, "asymmetry": 0.84, "isotope": "17O", "quadrupole_coupling_size_MHz": 7.26, "highest_NQR_line_MHz": 1.97}, "O3": {"Vzz_1e21_V_per_m2": -11.8, "asymmetry": 0.94, "isotope": "17O", "quadrupole_coupling_size_MHz": 7.32, "highest_NQR_line_MHz": 1.95}, "O4": {"Vzz_1e21_V_per_m2": 10.8, "asymmetry": 0.73, "isotope": "17O", "quadrupole_coupling_size_MHz": 6.71, "highest_NQR_line_MHz": 1.86}, "O5": {"Vzz_1e21_V_per_m2": -11.5, "asymmetry": 0.97, "isotope": "17O", "quadrupole_coupling_size_MHz": 7.13, "highest_NQR_line_MHz": 1.89}, "O6": {"Vzz_1e21_V_per_m2": 10.7, "asymmetry": 0.8, "isotope": "17O", "quadrupole_coupling_size_MHz": 6.6, "highest_NQR_line_MHz": 1.8}, "O7": {"Vzz_1e21_V_per_m2": 11.7, "asymmetry": 0.98, "isotope": "17O", "quadrupole_coupling_size_MHz": 7.22, "highest_NQR_line_MHz": 1.92}, "O8": {"Vzz_1e21_V_per_m2": 11.6, "asymmetry": 0.95, "isotope": "17O", "quadrupole_coupling_size_MHz": 7.21, "highest_NQR_line_MHz": 1.92}, "O9": {"Vzz_1e21_V_per_m2": 10.9, "asymmetry": 0.88, "isotope": "17O", "quadrupole_coupling_size_MHz": 6.77, "highest_NQR_line_MHz": 1.83}, "O10": {"Vzz_1e21_V_per_m2": 10.9, "asymmetry": 0.91, "isotope": "17O", "quadrupole_coupling_size_MHz": 6.77, "highest_NQR_line_MHz": 1.82}, "F1": {"Vzz_1e21_V_per_m2": 0.95, "asymmetry": 0.34}, "F2": {"Vzz_1e21_V_per_m2": 0.74, "asymmetry": 0.58}}}, "structure": {"cell": {"a": 21.49, "b": 5.106, "c": 13.275, "beta": 94.81}, "sites": [["Ba", "2a", 0, 0, 0], ["Ba", "2d", 0, 0.5, 0.5], ["Ba", "4i", 0.1862, 0, 0.5954], ["Ba", "4i", 0.3075, 0, 0.8995], ["La", "4i", 0.1001, 0, 0.3155], ["La", "4i", 0.3948, 0, 0.2121], ["C", "4i", 0.0414, 0, 0.6996], ["C", "4i", 0.1503, 0, 0.9612], ["C", "4i", 0.254, 0, 0.2244], ["C", "4i", 0.3391, 0, 0.5969], ["C", "4i", 0.4516, 0, 0.8545], ["O", "4i", 0.0993, 0, 0.7336], ["O", "4i", 0.1943, 0, 0.2194], ["O", "4i", 0.2058, 0, 0.0036], ["O", "4i", 0.3974, 0, 0.6305], ["O", "4i", 0.4905, 0, 0.1131], ["O", "8j", 0.0125, 0.2182, 0.6858], ["O", "8j", 0.0779, 0.2817, 0.1584], ["O", "8j", 0.1211, 0.2178, 0.9426], ["O", "8j", 0.1895, 0.2808, 0.4167], ["O", "8j", 0.2153, 0.2832, 0.7754], ["F", "4i", 0.073, 0, 0.4861], ["F", "4i", 0.3747, 0, 0.388]], "relaxed_in": "r²SCAN", "starting_structure": "a measured one from the Crystallography Open Database"}, "ground_state": {"method": "r²SCAN", "program": "dft", "energy_above_hull_meV_per_atom": 0, "magnetic_order": "none"}, "notes_on_the_results": {"notes": ["Where the asymmetry is near 1, Vzz's sign and axis say little."]}, "run_times": {"this_property": ["r²SCAN single point with electric field gradients (54 atoms, 60 k-points): 22 s on 16 vCPUs (AMD EPYC)."]}}